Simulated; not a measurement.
{"formula": "Ba7Zr(BO3)6", "space_group": "R-3", "property": "point defect", "of": {"defect": "N on O's site", "site": ["O", "18f", 0.0382, 0.1495, 0.3839]}, "method": {"name": "HSE06 supercell at one k-point, with the atoms held where r²SCAN left them after a search in PBEsol, and corrected for its size", "program": "VASP 6.6.1, with our DFT code for the band gap and the permittivities, and pydefect 0.10.1 for the correction"}, "notes": ["Only the nearest neighbours are listed, so longer bonds may be left out.", "The remaining notes are on the crystal's structure and ground state.", "The gap in r²SCAN is typically 20 to 30% too narrow, by our tests."], "caution": "Some of these results are doubtful; see the notes after them.", "structure": {"cell": {"a": 13.146, "c": 9.697}, "sites": [["Ba", "3a", 0, 0, 0], ["Ba", "18f", 0.0396, 0.4667, 0.309], ["Zr", "3b", 0, 0, 0.5], ["B", "18f", 0.0583, 0.1952, 0.248], ["O", "18f", -0.0032, 0.7459, 0.7961], ["O", "18f", 0.0382, 0.1495, 0.3839], ["O", "18f", 0.0443, 0.8656, 0.1677]], "relaxed_in": "r²SCAN", "starting_structure": "a guess, made by putting other elements into another crystal's structure, and relaxing or resizing it with learned potentials"}, "values": {"host_band_gap_eV": 5.74, "stable_charges": [1, 0, -1], "transition_levels": [{"charges": "+1/0", "above_valence_band_eV": 0.83, "below_conduction_band_eV": 4.91}, {"charges": "0/-1", "above_valence_band_eV": 2.08, "below_conduction_band_eV": 3.66}]}, "ground_state": {"method": "r²SCAN", "program": "our DFT code", "energy_above_hull_meV_per_atom": 0, "magnetic_order": "none"}, "notes_on_the_results": {"notes": ["Charges from +1 to −1 were calculated, in a supercell of 64 atoms whose images lie 10.0 Å apart. There, at one mean-value k-point, away from Γ, VASP relaxed eleven defect structures with PBEsol, and then, with r²SCAN, the best at each charge that the defect held. A relaxation stops, often at its first step in the second functional, once it is predicted to gain under 4 meV more in the first or 8 meV in the second, and that gain is counted. One that runs out of steps may have up to 50 meV left. The size correction (after Kumagai and Oba) uses a static permittivity of 12.1 to 12.5 by axis. Of three sites it is on the one that is lowest at a charge of −1, by 0.74 and 1.03 eV in PBEsol. Its other charges were started only there, and on another site its levels may differ.", "VASP then ran HSE06 on three of the defect's structures and on the perfect cell, with the atoms held. Those are the states that were stable in r²SCAN or might become so, and the hybrid hasn't tested any other charge. The valence-band top is the perfect cell's highest level, moved by r²SCAN's step from its k-point to the true top, and the gap of 5.7 eV is HSE06's by our DFT code.", "As the Fermi level rises through the gap, the defect's charge goes from +1 to 0, then −1. (+1/0) lies 0.83 eV above the valence-band top and 4.91 eV below the conduction-band bottom. (0/−1) lies 2.08 eV above the valence-band top and 3.66 eV below the conduction-band bottom.", "Counting from the valence-band top, the study from r²SCAN's energies, in the same gap, has (+1/0) at 0.73 eV; (0/−1) at 2.13 eV.", "At a charge of −1, it has 1 B at 1.45 Å and 1 Zr at 1.99 Å, where O had 1 B at 1.42 Å and 1 Zr at 2.10 Å. At a charge of 0, with one unpaired electron and 73% of the atoms' spin on one N, it has 1 B at 1.44 Å and 1 Zr at 2.18 Å, where O had 1 B at 1.42 Å and 1 Zr at 2.10 Å. At a charge of +1, it has 1 B at 1.40 Å, 1 O at 1.69 Å and 1 Zr at 2.28 Å, where O had 1 B at 1.42 Å and 1 Zr at 2.10 Å, and lies 0.3 Å off the site.", "In the study in r²SCAN, the last hole at a charge of +1 is bound hardly more deeply, if at all, than one that traps itself in the perfect crystal, which gains 0.95 eV with its self-interaction avoided. So it may belong or pass to the host, and that charge may not be stable. HSE06 often makes so wide a gap too narrow, by a few tenths of an eV or, in the widest, by over 2 eV, so levels may lie further from one edge or both than is given, and one just inside the true gap may be missed."], "on_the_method": {"known_error": "Only two deep acceptors' levels were checked, which were 0.06 and 0.13 eV deeper than measured."}}, "run_times": {"this_property": ["Our DFT code, r²SCAN single point (32 atoms, 3×3×3 k-mesh): 19 s on 4 vCPUs (Intel Xeon).", "Our DFT code, HSE06 single point with band energies (32 atoms, 3×3×3 k-mesh, bands at 1 k-point): 2.6 min on 16 vCPUs (AMD EPYC).", "Our DFT code, r²SCAN single point with band energies (32 atoms, 54 k-points, bands at 4 k-points): 10 s on 16 vCPUs (AMD EPYC).", "Our DFT code, r²SCAN DFPT Γ-point phonons, permittivity and Born charges with their ground state (32 atoms, 3×3×3 k-mesh, further k-points of its own for the field's response): 58 s on 16 vCPUs (AMD EPYC).", "pydefect, finite-size charge corrections, 12 runs: 2 to 3 s each on 4 vCPUs (AMD EPYC), summing to 31 s.", "Its runs, timed or not, include those on the perfect crystal, and the semilocal search for the defect's structures."]}}